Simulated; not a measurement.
{"material": "HfNi4P2", "space_group": "P4_2/mnm (136)", "method": "Plane-wave PAW DFT in our DFT code, on a perfect, fully ordered crystal, which may really be disordered, or stable only at another pressure or temperature. The main method, r²SCAN, relaxed it at 0 K within its space group, and searched its primitive cell for a lower electronic or magnetic state. Its Fermi surface is in r²SCAN, PBEsol, LAK (the meta-GGA of Lebeda, Aschebrock and Kümmel), HSE06 and r²SCAN with spin–orbit coupling, all from that structure and any moments, with no further search. Spin–orbit coupling is left out unless it's named. The interpolated bands were cut into sheets at a row of energies, for a thermal mean at 295 K, and Chambers's formula was summed over the electrons' semiclassical orbits on them, without magnetic breakdown. Except in any section on phonons, the scattering isn't calculated. Every state is assumed to have either the same mean free path λ or the same relaxation time, whose size then cancels from the weak-field Hall coefficient. In r²SCAN, PBEsol, LAK, HSE06 and r²SCAN with spin–orbit coupling the sheets are the program's coarser ones, since the run with the usual ones failed. The Hall tensors for assumed scattering in r²SCAN, PBEsol, LAK, HSE06 and r²SCAN with spin–orbit coupling, at 295 K, and any bands' parts of them, come instead from further runs, in which our own code summed the weak-field limit of Chambers's formula over the sheets' triangles, with no orbits. Those sheets were cut at the usual accuracy.", "definitions": "The Hall tensor R is that of E = (R B) × J, and is negative for electrons. Its mean is a third of its trace. The Hall density is 1/|eR|, from that mean, and counts the carriers only for a single round pocket. ρλ is the resistivity times an equal path, and its mean is that of the mean conductivity. The Hall mobility is the size of the mean R over the mean resistivity, so in an anisotropic metal it mixes directions. It's left out where the anisotropy is extreme, or puts it above the mobility for every choice of axes. The ballistic conductance is per area of the named plane. x lies along a, y in the plane of a and b, and z at right angles to both.", "tests": "Our tests, as shares of a Hall tensor's largest component (or of 0.5e-10 m³/C, if that is more), for assumed scattering: in the main method, finer meshes and sheets moved about 4,000 metals' tensors at 0 K by a median 0.3%, about one in 100 by over 10%, and the worst by 56%. Our own sum over the triangles stands in for the orbits where the usual sheets failed, where ρλ differs over tenfold between directions, or where the tensors at 0 and 295 K lie very far apart. In PBEsol, VASP with BoltzTraP2 repeated 131 cells of up to 8 atoms within a median 2.5% for equal paths and 5% for equal times, though a tenth were over about 20% off, and the worst 73%. The finer settings moved the mean transverse magnetoresistance at 100 T nm by a median 0.3% of itself and up to 20%, where it's over 0.001%. HSE06's k-mesh is twice as coarse as the others', and neither it nor the phonons' meshes were tested.", "lab_check": "Our Hall coefficients missed their lab check, which was fixed beforehand for equal paths. In 15 nonmagnetic compounds at room temperature, two of them silicides and none an aluminide, the main method's differed from the measured ones by a median 59%, with one sign wrong, and 5 of 14 elements' signs were wrong too. For equal times the compounds' differed by 57%, with no sign wrong. With the phonons' own scattering they differed by 39%, with no sign wrong, in the 14 that gave a value. Most of the measurements are of films or were read off figures, and three doubtful ones were left out. Other studies of three of our worst misses, which we looked for only afterwards, differ from those used by up to tenfold and lie nearer to ours, so these figures may overstate our errors up to twofold.", "series": ["Crystals in P4_2/mnm with 8 Ni, 4 P and 2 X in the primitive cell: Hall coefficients"], "doubts": ["Some of these results are doubtful; see the notes after them."], "with_the_phonons'_scattering": "Its phonons weren't calculated, so its stability is unchecked too.", "Hall_coefficient_at_295_K_for_assumed_scattering_1e-10_m3_C": {"r²SCAN": {"equal_mean_free_paths": {"field along a": 0.728, "field along c": 0.899, "mean": 0.785}, "equal_relaxation_times": {"field along a": 1.2, "field along c": 2.75, "mean": 1.72}}, "PBEsol": {"equal_mean_free_paths": {"field along a": 0.74, "field along c": 0.401, "mean": 0.627}, "equal_relaxation_times": {"field along a": 1.19, "field along c": 2.59, "mean": 1.66}}, "LAK": {"equal_mean_free_paths": {"field along a": 0.708, "field along c": 0.978, "mean": 0.798}, "equal_relaxation_times": {"field along a": 1.13, "field along c": 2.68, "mean": 1.64}}, "HSE06": {"equal_mean_free_paths": {"field along a": 0.768, "field along c": 2.4, "mean": 1.31}, "equal_relaxation_times": {"field along a": 1.38, "field along c": 2.73, "mean": 1.83}}, "r²SCAN with spin–orbit coupling": {"equal_mean_free_paths": {"field along a": 0.726, "field along c": 0.575, "mean": 0.676}, "equal_relaxation_times": {"field along a": 1.39, "field along c": 2.64, "mean": 1.8}}}, "its_mean_for_equal_paths": {"sign": "All 5 methods with a value have it positive, though they share that assumption.", "range_across_methods_1e-10_m3_C": 0.683, "as_percent_of_their_mean_size": 81.0}, "from_that_mean": {"r²SCAN": {"sign": "as of holes", "Hall_density_1e22_per_cm3": 7.95, "Hall_density_per_atom": 0.947, "Hall_mobility_for_each_nm_of_path_cm2_V_s": 0.66}, "PBEsol": {"sign": "as of holes", "Hall_density_1e22_per_cm3": 9.95, "Hall_density_per_atom": 1.19, "Hall_mobility_for_each_nm_of_path_cm2_V_s": 0.524}, "LAK": {"sign": "as of holes", "Hall_density_1e22_per_cm3": 7.82, "Hall_density_per_atom": 0.931, "Hall_mobility_for_each_nm_of_path_cm2_V_s": 0.671}, "HSE06": {"sign": "as of holes", "Hall_density_1e22_per_cm3": 4.76, "Hall_density_per_atom": 0.567, "Hall_mobility_for_each_nm_of_path_cm2_V_s": 1.12}, "r²SCAN with spin–orbit coupling": {"sign": "as of holes", "Hall_density_1e22_per_cm3": 9.24, "Hall_density_per_atom": 1.1, "Hall_mobility_for_each_nm_of_path_cm2_V_s": 0.548}}, "by_band_in_r²SCAN_for_equal_paths": {"about": "The bands near the Fermi level, upwards in energy, but for those with next to no part. Two that a screw axis sticks together on a face of the zone count as one.", "bands": [{"percent_of_the_conductivity": 1.3, "part_of_the_mean_Hall_coefficient_1e-10_m3_C": 0.394}, {"percent_of_the_conductivity": 42.8, "part_of_the_mean_Hall_coefficient_1e-10_m3_C": 1.16}, {"percent_of_the_conductivity": 55.9, "part_of_the_mean_Hall_coefficient_1e-10_m3_C": -0.765}]}, "magnetoresistance": {"about": "The rise of the resistivity in a field, in % and to no finer than 0.001, for equal paths. It depends only on the field times the path. A mean is over fields and currents along x, y and z. These values have no lab check.", "transverse_mean": {"r²SCAN": {"100 T nm": 1.7, "1000 T nm": 42.0}, "PBEsol": {"100 T nm": 1.8, "1000 T nm": 43.0}, "LAK": {"100 T nm": 1.8, "1000 T nm": 42.0}, "HSE06": {"100 T nm": 2.0, "1000 T nm": 44.0}, "r²SCAN with spin–orbit coupling": {"100 T nm": 2.5, "1000 T nm": 58.0}}, "longitudinal_mean": {"r²SCAN": {"100 T nm": 0.59, "1000 T nm": 12.0}, "PBEsol": {"100 T nm": 0.63, "1000 T nm": 13.0}, "LAK": {"100 T nm": 0.58, "1000 T nm": 11.0}, "HSE06": {"100 T nm": 0.62, "1000 T nm": 10.0}, "r²SCAN with spin–orbit coupling": {"100 T nm": 0.5, "1000 T nm": 8.9}}, "in_r²SCAN_at_100_T_nm": {"field along x": {"current along x": 0.69, "current along y": 2.1, "current along z": 1.7}, "field along y": {"current along x": 2.1, "current along y": 0.69, "current along z": 1.7}, "field along z": {"current along x": 1.4, "current along y": 1.4, "current along z": 0.37}}}, "Fermi_surface": {"r²SCAN": {"rho_lambda_1e-16_ohm_m2": {"along a": 12.4, "along c": 11.0, "mean": 11.9}, "mean_speed_1e5_m_s": 2.87, "ballistic_conductance_1e15_S_m2": {"(001)": 0.667, "(100)": 0.6, "(110)": 0.62, "(101)": 0.652, "(111)": 0.64}}, "PBEsol": {"rho_lambda_1e-16_ohm_m2": {"along a": 12.4, "along c": 11.1, "mean": 12.0}, "mean_speed_1e5_m_s": 2.7, "ballistic_conductance_1e15_S_m2": {"(001)": 0.66, "(100)": 0.599, "(110)": 0.616, "(101)": 0.647, "(111)": 0.636}}, "LAK": {"rho_lambda_1e-16_ohm_m2": {"along a": 12.4, "along c": 11.1, "mean": 11.9}, "mean_speed_1e5_m_s": 2.89, "ballistic_conductance_1e15_S_m2": {"(001)": 0.666, "(100)": 0.6, "(110)": 0.622, "(101)": 0.652, "(111)": 0.64}}, "HSE06": {"rho_lambda_1e-16_ohm_m2": {"along a": 11.6, "along c": 11.9, "mean": 11.7}, "mean_speed_1e5_m_s": 4.19, "ballistic_conductance_1e15_S_m2": {"(001)": 0.62, "(100)": 0.615, "(110)": 0.653, "(101)": 0.635, "(111)": 0.641}}, "r²SCAN with spin–orbit coupling": {"rho_lambda_1e-16_ohm_m2": {"along a": 13.2, "along c": 10.8, "mean": 12.3}, "mean_speed_1e5_m_s": 2.77, "ballistic_conductance_1e15_S_m2": {"(001)": 0.66, "(100)": 0.565, "(110)": 0.584, "(101)": 0.643, "(111)": 0.63}}}, "at_0_K": {"Hall_coefficient_1e-10_m3_C": {"r²SCAN": {"equal_mean_free_paths": {"field along a": 0.732, "field along c": 1.55, "mean": 1.01}, "equal_relaxation_times": {"field along a": 0.988, "field along c": 2.91, "mean": 1.63}}}, "largest_change_of_a_component_with_finer_meshes_and_sheets_in_r²SCAN": {"equal_mean_free_paths": {"1e-10_m3_C": 0.002, "percent_of_the_largest_component": 0.1}, "equal_relaxation_times": {"1e-10_m3_C": 0.004, "percent_of_the_largest_component": 0.1}}}, "copper_calculated_likewise": {"Hall_coefficient_at_295_K_1e-10_m3_C": {"with_the_phonons'_scattering": {"r²SCAN": -0.399, "PBEsol": -0.389, "RPBE": -0.477}, "equal_mean_free_paths": {"r²SCAN": -0.357, "PBEsol": -0.358, "LAK": -0.35, "HSE06": -0.375}, "equal_relaxation_times": {"r²SCAN": -0.452, "PBEsol": -0.453, "LAK": -0.444, "HSE06": -0.472}}, "transverse_magnetoresistance_at_100_T_nm_percent": {"r²SCAN": 0.027, "PBEsol": 0.027, "LAK": 0.027, "HSE06": 0.028}}, "structure_in_r²SCAN": {"conventional_cell": {"lengths_A": [6.8734, 6.8734, 3.5302], "angles_deg": [90.0, 90.0, 90.0]}, "primitive_vectors_A": [[6.8734, 0.0, 0.0], [0.0, 6.8734, 0.0], [0.0, 0.0, 3.5302]], "fractional_sites": [["Hf", 0.0, 0.0, 0.0], ["Hf", 0.5, 0.5, 0.5], ["Ni", 0.1673, 0.5832, 0.0], ["Ni", 0.8327, 0.4168, 0.0], ["Ni", 0.9168, 0.6673, 0.5], ["Ni", 0.0832, 0.3327, 0.5], ["Ni", 0.3327, 0.0832, 0.5], ["Ni", 0.6673, 0.9168, 0.5], ["Ni", 0.5832, 0.1673, 0.0], ["Ni", 0.4168, 0.8327, 0.0], ["P", 0.2805, 0.2805, 0.0], ["P", 0.7195, 0.7195, 0.0], ["P", 0.2195, 0.7805, 0.5], ["P", 0.7805, 0.2195, 0.5]]}, "notes_on_the_results": {"doubts": ["In HSE06 the program warned of a possible lower state, with a gap or unpaired spins, though true metals can get that warning too. None was searched for."]}, "run_times": ["r²SCAN relaxation of the crystal, with a search for lower electronic states, in our DFT code (14 atoms): 115 s on 32 vCPUs (AMD EPYC).", "r²SCAN Fermi sheets at 295 K, with their orbits in a magnetic field, in our DFT code, in which at least one calculation stopped for want of memory: 95 s on 16 vCPUs (Intel Xeon).", "r²SCAN Fermi sheets at 295 K, with their orbits in a magnetic field, in our DFT code (14 atoms): 66 s on 16 vCPUs (AMD EPYC 9755).", "r²SCAN Fermi sheets at 0 K, with their orbits in a magnetic field, in our DFT code, 2 runs (14 atoms): 31 to 94 s each on 16 vCPUs (AMD EPYC, Intel Xeon).", "PBEsol Fermi sheets at 295 K, with their orbits in a magnetic field, in our DFT code, in which at least one calculation stopped for want of memory: 169 s on 16 vCPUs (Intel Xeon).", "PBEsol Fermi sheets at 295 K, with their orbits in a magnetic field, in our DFT code (14 atoms): 30 s on 16 vCPUs (AMD EPYC).", "LAK Fermi sheets at 295 K, with their orbits in a magnetic field, in our DFT code, in which at least one calculation stopped for want of memory: 115 s on 16 vCPUs (AMD EPYC 9755).", "LAK Fermi sheets at 295 K, with their orbits in a magnetic field, in our DFT code (14 atoms): 59 s on 16 vCPUs (Intel Xeon).", "HSE06 Fermi sheets at 295 K, with their orbits in a magnetic field, in our DFT code, in which at least one calculation stopped for want of memory: 267 s on 16 vCPUs (Intel Xeon).", "HSE06 Fermi sheets at 295 K, with their orbits in a magnetic field, in our DFT code (14 atoms): 68 s on 16 vCPUs (Intel Xeon).", "r²SCAN with spin–orbit coupling Fermi sheets at 295 K, with their orbits in a magnetic field, in our DFT code, in which at least one calculation stopped for want of memory: 359 s on 16 vCPUs (AMD EPYC 9755).", "r²SCAN with spin–orbit coupling Fermi sheets at 295 K, with their orbits in a magnetic field, in our DFT code (14 atoms): 115 s on 16 vCPUs (AMD EPYC).", "r²SCAN Fermi sheets at 295 K, for the sum over their triangles, in our DFT code (14 atoms): 563 s on 16 vCPUs (Intel Xeon).", "PBEsol Fermi sheets at 295 K, for the sum over their triangles, in our DFT code (14 atoms): 236 s on 16 vCPUs (Intel Xeon).", "LAK Fermi sheets at 295 K, for the sum over their triangles, in our DFT code (14 atoms): 188 s on 16 vCPUs (AMD EPYC).", "HSE06 Fermi sheets at 295 K, for the sum over their triangles, in our DFT code (14 atoms): 1,338 s on 16 vCPUs (Intel Xeon).", "r²SCAN with spin–orbit coupling Fermi sheets at 295 K, for the sum over their triangles, in our DFT code (14 atoms): 1,501 s on 16 vCPUs (Intel Xeon)."]}